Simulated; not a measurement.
{"formula": "In3AsSe6", "space_group": "P-1", "property": "point defect", "of": {"defect": "Se vacancy", "site": ["Se", "2i", 0.2572, 0.9506, 0.0939]}, "method": {"name": "r²SCAN+rVV10 supercell at one k-point, searched from several starting structures in PBEsol, corrected for its size, and set against HSE06's band edges", "program": "VASP 6.6.1, with our DFT code for the band edges and the permittivity, and pydefect 0.10.1 for the correction", "known_error": "Seven anion vacancies' levels were 0.6 eV from measured ones on average; formation energies were 0.5 eV off for Schottky and Frenkel pairs, nearly all in halides, and a like calculation of neutral oxygen vacancies was 0.8 eV off."}, "caution": "Some of these results are doubtful; see the notes after them.", "structure": {"cell": {"a": 4.043, "b": 11.41, "c": 12.851, "alpha": 108.5, "beta": 92.4, "gamma": 102.27}, "sites": [["In", "2i", 0.0411, 0.1721, 0.1185], ["In", "2i", 0.2369, 0.6769, 0.2775], ["In", "2i", 0.347, 0.6409, 0.6429], ["As", "2i", 0.1261, 0.0899, 0.7663], ["Se", "2i", 0.0459, 0.192, 0.3383], ["Se", "2i", 0.2651, 0.5461, 0.4054], ["Se", "2i", 0.2572, 0.9506, 0.0939], ["Se", "2i", 0.2898, 0.3358, 0.8579], ["Se", "2i", 0.2704, 0.9144, 0.3806], ["Se", "2i", 0.3694, 0.6657, 0.8599]], "relaxed_in": "r²SCAN+rVV10", "starting_structure": "a calculated one from the Alexandria database"}, "values": {"host_band_gap_eV": 1.41, "stable_charges": [2, 0], "further_charges_may_be_stable": true, "transition_levels": [{"charges": "+2/0", "above_valence_band_eV": 0.81, "below_conduction_band_eV": 0.6}], "formation_energy_with_fermi_level_at_valence_band_top_eV": {"+2": -0.22, "+1": 1.05, "0": 1.41}, "formation_energy_with_fermi_level_in_mid_gap_eV": 1.2, "growth_for_these_energies": {"favours_the_defect": "most", "chemical_potentials_from_elements_at_0_K_eV": {"Se": -0.23}, "in_equilibrium_with": ["the phases into which the crystal would decompose, in its place", "elemental As", "solid As₂Se₃ from the Materials Project"]}, "opposite_growth": {"chemical_potentials_from_elements_at_0_K_eV": {"Se": 0.0}, "in_equilibrium_with": ["the phases into which the crystal would decompose, in its place", "elemental Se"], "adds_to_formation_energy_eV": 0.23}, "capture_of_a_carrier": {"charge_before": 1, "captures": "electron", "zero_phonon_line_eV": 1.06, "relaxation_energy_eV": 0.55, "mean_phonon_energy_meV": 14, "huang_rhys_factor": 40.2, "classical_barrier_to_nonradiative_capture_eV": 0.12, "emission_peak_if_radiative_eV": 0.51, "emission_width_at_300_K_eV": 0.4}}, "ground_state": {"method": "r²SCAN+rVV10", "program": "our DFT code", "energy_above_hull_meV_per_atom": 35, "magnetic_order": "none"}, "notes_on_the_results": {"notes": ["Charges from +2 to 0 were calculated, in a supercell of 60 atoms whose images lie 12.1 Å apart. There, at one mean-value k-point, away from Γ, VASP relaxed nine defect structures with PBEsol, and then, with r²SCAN+rVV10, the best at each charge that the defect held. A relaxation stops, often at its first step in the second functional, once it is predicted to gain under 4 meV more in the first or 8 meV in the second, and that gain is counted. One that runs out of steps may have up to 50 meV left. The size correction (after Kumagai and Oba) uses a static permittivity of 13.2 to 18.9 by axis. Of three sites it is on the one that is lowest at a charge of +2, by 0.46 and 1.20 eV in PBEsol. Its other charges were started only there, and on another site its levels may differ. Of the six sites that Se has, only three were calculated.", "Aligned by the mean electrostatic potential, HSE06's valence-band top lies 0.20 eV below r²SCAN+rVV10's, and its conduction-band bottom 0.18 eV above r²SCAN+rVV10's, whose gap is 1.04 eV with the supercell's settings. Unless it is said below, a deep level stays put while those edges move, so its depth changes by that edge's shift.", "The level (+2/0) takes more than one electron at once (negative U), and there the charge +1 lies 0.46 eV higher.", "At a charge of +2, its nearest As (at first 2.51 Å away) moves about 0.05 Å outwards, and its 2 nearest In (at first 2.73 to 2.78 Å away) move by 0.2 to 0.4 Å outwards. At a charge of 0, its nearest As (at first 2.51 Å away) moves about 0.2 Å outwards, and its 2 nearest In (at first 2.73 to 2.78 Å away) move by up to 0.4 Å outwards and 0.5 Å inwards.", "These energies put the crystal 35 meV per atom above its competing phases of other formulas, so it is taken as level with them, which narrows the chemical potentials' range or fixes them.", "At a charge of +1 the defect can capture an electron from the conduction-band bottom, which frees 1.06 eV. The atoms then move, by 8.9 amu^½ Å in mass-weighted distance, and give 0.55 eV to phonons, so the emission peaks at 0.51 eV. Of that relaxation, 0.08 eV is the correction for the cell's size, mostly for the ions' polarisation beyond it. The motion and its forces are only those within the cell. By the forces that set off that motion, the phonons' mean energy is 14 meV, and so the Huang–Rhys factor is 40. That makes the band 0.21 eV wide at half its height in the cold, and 0.40 eV at 300 K. The two states' parabolas cross 0.12 eV up, which is the classical barrier to capture without light. Any error in HSE06's gap passes into these energies. This capture is at the level (+1/0), 0.35 eV above the valence-band top and 1.06 eV below the conduction-band bottom. That isn't among the levels above, since the state at a charge of +1 misses being stable by 0.46 eV where it comes nearest. In that state, with one unpaired electron and 44% of the atoms' spin on one In and one Se, its nearest As (at first 2.51 Å away) moves about 0.25 Å outwards, and its 2 nearest In (at first 2.73 to 2.78 Å away) move by up to 0.4 Å outwards and 0.2 Å inwards. Stiff modes rule the phonons' mean energy, so the Huang–Rhys factor is a lower bound. In our tests in GaN, this method's emission peaks were 0.15 to 0.9 eV too low.", "No run was made at a negative charge, since the search stops where PBEsol shows no level of the defect's own for more electrons, so such a state isn't ruled out.", "A separate search, for the crystal's doping limits, found this defect lower, with a formation energy at the valence-band top of 3.87 eV at a charge of −2, though perhaps on another site. So a stable charge or a level may be missing or wrong here.", "With the Fermi level less than 0.11 eV above the valence-band top its energy is below zero, so it would form until it had pushed the Fermi level back.", "The remaining notes are on the crystal's structure and ground state.", "The crystal's relaxation moved far from the starting structure.", "The crystal's strongest bonds, judged by their lengths, formed layers before its relaxation, and now form a three-dimensional network.", "At its size, the gap in r²SCAN+rVV10 is typically 20 to 40% too narrow, by our tests, and can be under half the real one."]}, "run_times": {"this_property": ["Our DFT code, r²SCAN single point, 2 runs (20 atoms): 23 s (20 k-points) and 40 s (90 k-points) on 4 vCPUs.", "Our DFT code, r²SCAN single point with band energies, 3 runs (20 atoms, 20 k-points): from 16 s (bands at 30 k-points) to 25 s (bands at 75 k-points) on 16 vCPUs, summing to 66 s.", "Our DFT code, r²SCAN single point with band energies, 2 runs (20 atoms): 33 s (48 k-points, bands at 4 k-points) and 1.9 min (20 k-points, bands at 61 k-points) on 4 vCPUs.", "Our DFT code, HSE06 single point with band energies (20 atoms, 24 k-points, bands at 6 k-points): 3.7 min on 32 vCPUs (AMD EPYC).", "Our DFT code, r²SCAN DFPT Γ-point phonons, permittivity and Born charges with their ground state (20 atoms, 32 k-points, further k-points of its own for the field's response): 5.3 min on 16 vCPUs (Intel Xeon).", "pydefect, finite-size charge corrections, 9 runs: 2 to 4 s each on 4 vCPUs, summing to 20 s.", "Its runs, timed or not, include those on the perfect crystal, and any on an element, but not those behind its hull of competing phases."]}}